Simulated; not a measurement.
{"series": "Wet etching of Hf(OH)₃–OY(OH)₂(H₂O), with 3 further water molecules", "what_changes": "the etchant", "about": "These values are gathered from the members' own records, and the series may have further members that aren't given here. A pair of members is compared in the methods that have both. The methods disagree on it if two put it in opposite orders, each by more than any stated margin, and it's otherwise too close to tell if one is within that margin. Signs are counted likewise. A percentage is null where the mean size is within the margin. Agreement between methods doesn't show that they're right.", "quantities": [{"quantity": "the free-energy barrier at 25 °C, in kJ/mol, as the largest rise from the separate reactants, their complex or an intermediate", "methods_and_checks": ["Each cluster is a free molecule, whose name gives the bond that breaks after a dash, or as atoms 1 and 2 of its SMILES, and one step's rate isn't a film's etch rate. The functionals' values are def2-TZVPD single points by PySCF 2.15.1, in SMD water unless another continuum is named, on B3LYP-D4's structures, which a learned potential proposed, and with B3LYP-D4's vibrations. Any CCSD(T) is Psi4 1.11's DLPNO, with MP2's correction to the basis limit and ωB97M-V's solvation. The separate reactants are the cluster alone, and the etchant with its waters, each at 1 mol/L but for water, which is pure. Every method's barrier is along the path whose top is the lowest found by ωB97M-V, though it may start from a minimum beside that path, and every method's highest free energy is on that same path, which needn't be the lowest by the other methods. These calculations missed their check against measurements. ωB97M-V's barriers are 13 kJ/mol (17%) off on average for molecules in water, and order 49 of 53 clearly different pairs rightly, but its differences are about as far off as the measured ones are large. Against films' etch rates it's 27 kJ/mol (30%) off for Si, Ge and their compounds, and 44 (54%) too low for metals' oxides. It orders only 24 of 35 clear pairs of films rightly, and wrongly makes nitride faster than silica in dilute HF, and Ge slower than Si in H₂O₂.", "A metal starts with at most four neighbours here, fewer than it has in many solids, and so may react far more easily than its film. Its levels include its uptake of water, which is taken to be fast, so they aren't like for like with a nonmetal's. It can take up only the case's own few waters, which it shares with any second metal, so it may still have too few.", {"for": ["OH⁻", "H₃O⁺ (hydrolysis)"], "about": "Water's own path also runs in such a bath, so a barrier above water's doesn't mean that this etchant slows the step."}, {"for": ["HF with H₃O⁺", "HCl"], "about": "The etchant's parts start together, and the cost of bringing them together from a dilute bath is left out."}], "members": [{"member": "water", "note": "Hydrolysis.", "ωB97M-V": 42.1, "PBE0-D3(BJ)": 50.6, "r²SCAN-D4": 45.6, "LC-ωPBE-D3(BJ)": 46.5, "ωB97M-V in C-PCM": 41.0}, {"member": "OH⁻", "note": "Hydrolysis.", "ωB97M-V": 64.5, "PBE0-D3(BJ)": 54.5, "r²SCAN-D4": 56.5, "LC-ωPBE-D3(BJ)": 63.8, "ωB97M-V in C-PCM": 64.0}, {"member": "H₃O⁺ (hydrolysis)", "note": "Hydrolysis. Its record lists a doubt.", "ωB97M-V": 53.1, "PBE0-D3(BJ)": 40.5, "r²SCAN-D4": 43.3, "LC-ωPBE-D3(BJ)": 48.5, "ωB97M-V in C-PCM": 48.1}, {"member": "HF", "note": "Binding first. Its record lists a doubt.", "ωB97M-V": 57.1, "PBE0-D3(BJ)": 49.0, "r²SCAN-D4": 50.4, "LC-ωPBE-D3(BJ)": 53.2, "ωB97M-V in C-PCM": 60.7}, {"member": "F⁻", "note": "Binding first.", "ωB97M-V": 52.8, "PBE0-D3(BJ)": 42.2, "r²SCAN-D4": 46.1, "LC-ωPBE-D3(BJ)": 50.4, "ωB97M-V in C-PCM": 50.1}, {"member": "HF₂⁻", "note": "Binding first.", "ωB97M-V": 70.0, "PBE0-D3(BJ)": 72.2, "r²SCAN-D4": 64.5, "LC-ωPBE-D3(BJ)": 73.2, "ωB97M-V in C-PCM": 70.8}, {"member": "HF with H₃O⁺", "note": "Binding first. Its zero leaves out the coming together of HF and H₃O⁺ from a dilute bath, whose free energy is +21 kJ/mol by ωB97M-V at 1 mol/L, from three waters round each.", "ωB97M-V": 52.1, "PBE0-D3(BJ)": 43.0, "r²SCAN-D4": 44.7, "LC-ωPBE-D3(BJ)": 48.6, "ωB97M-V in C-PCM": 55.7}, {"member": "H₃PO₄", "note": "Binding first.", "ωB97M-V": 48.7, "PBE0-D3(BJ)": 51.9, "r²SCAN-D4": 48.0, "LC-ωPBE-D3(BJ)": 51.4, "ωB97M-V in C-PCM": 58.5}, {"member": "HCl", "note": "Binding first. Its zero leaves out the coming together of Cl⁻ and H₃O⁺ from a dilute bath, whose free energy is +22 kJ/mol by ωB97M-V at 1 mol/L, from three waters round each.", "ωB97M-V": 64.3, "PBE0-D3(BJ)": 56.2, "r²SCAN-D4": 57.8, "LC-ωPBE-D3(BJ)": 63.7, "ωB97M-V in C-PCM": 54.5}, {"member": "H₂O₂, keeping its O–O bond", "note": "Binding first.", "ωB97M-V": 61.4, "PBE0-D3(BJ)": 60.7, "r²SCAN-D4": 57.5, "LC-ωPBE-D3(BJ)": 61.0, "ωB97M-V in C-PCM": 66.8}], "agreement": {"margin": 4.0, "all methods": {"on_each_member's_sign": {"agree": 10, "disagree": 0}, "on_each_pair's_order": {"agree": 21, "disagree": 6, "too_close_to_tell": 18}}, "PBE0-D3(BJ) against ωB97M-V": {"on_each_member's_sign": {"agree": 10, "disagree": 0}, "on_each_pair's_order": {"agree": 27, "disagree": 5, "too_close_to_tell": 13}, "mean_difference": -4.53, "mean_absolute_difference_as_percent_of_the_mean_size": 12.9, "mean_absolute_difference_in_changes_between_members_as_percent_of_their_mean_size": 82.4}, "r²SCAN-D4 against ωB97M-V": {"on_each_member's_sign": {"agree": 10, "disagree": 0}, "on_each_pair's_order": {"agree": 30, "disagree": 1, "too_close_to_tell": 14}, "mean_difference": -5.17, "mean_absolute_difference_as_percent_of_the_mean_size": 10.4, "mean_absolute_difference_in_changes_between_members_as_percent_of_their_mean_size": 42.5}, "LC-ωPBE-D3(BJ) against ωB97M-V": {"on_each_member's_sign": {"agree": 10, "disagree": 0}, "on_each_pair's_order": {"agree": 30, "disagree": 0, "too_close_to_tell": 15}, "mean_difference": -0.58, "mean_absolute_difference_as_percent_of_the_mean_size": 4.7, "mean_absolute_difference_in_changes_between_members_as_percent_of_their_mean_size": 37.1}, "ωB97M-V in C-PCM against ωB97M-V": {"on_each_member's_sign": {"agree": 10, "disagree": 0}, "on_each_pair's_order": {"agree": 29, "disagree": 3, "too_close_to_tell": 13}, "mean_difference": 0.41, "mean_absolute_difference_as_percent_of_the_mean_size": 7.5, "mean_absolute_difference_in_changes_between_members_as_percent_of_their_mean_size": 65.4}}}, {"quantity": "the path's highest free energy above the separate reactants at 25 °C, in kJ/mol", "methods_and_checks": ["Each cluster is a free molecule, whose name gives the bond that breaks after a dash, or as atoms 1 and 2 of its SMILES, and one step's rate isn't a film's etch rate. The functionals' values are def2-TZVPD single points by PySCF 2.15.1, in SMD water unless another continuum is named, on B3LYP-D4's structures, which a learned potential proposed, and with B3LYP-D4's vibrations. Any CCSD(T) is Psi4 1.11's DLPNO, with MP2's correction to the basis limit and ωB97M-V's solvation. The separate reactants are the cluster alone, and the etchant with its waters, each at 1 mol/L but for water, which is pure. Every method's barrier is along the path whose top is the lowest found by ωB97M-V, though it may start from a minimum beside that path, and every method's highest free energy is on that same path, which needn't be the lowest by the other methods. These calculations missed their check against measurements. ωB97M-V's barriers are 13 kJ/mol (17%) off on average for molecules in water, and order 49 of 53 clearly different pairs rightly, but its differences are about as far off as the measured ones are large. Against films' etch rates it's 27 kJ/mol (30%) off for Si, Ge and their compounds, and 44 (54%) too low for metals' oxides. It orders only 24 of 35 clear pairs of films rightly, and wrongly makes nitride faster than silica in dilute HF, and Ge slower than Si in H₂O₂.", "A metal starts with at most four neighbours here, fewer than it has in many solids, and so may react far more easily than its film. Its levels include its uptake of water, which is taken to be fast, so they aren't like for like with a nonmetal's. It can take up only the case's own few waters, which it shares with any second metal, so it may still have too few.", {"for": ["OH⁻", "H₃O⁺ (hydrolysis)"], "about": "Water's own path also runs in such a bath, so a barrier above water's doesn't mean that this etchant slows the step."}, {"for": ["HF with H₃O⁺", "HCl"], "about": "The etchant's parts start together, and the cost of bringing them together from a dilute bath is left out."}], "members": [{"member": "water", "ωB97M-V": -68.5, "PBE0-D3(BJ)": -40.8, "r²SCAN-D4": -60.6, "LC-ωPBE-D3(BJ)": -62.8, "ωB97M-V in C-PCM": -107.1}, {"member": "OH⁻", "ωB97M-V": -76.6, "PBE0-D3(BJ)": -49.4, "r²SCAN-D4": -68.5, "LC-ωPBE-D3(BJ)": -65.1, "ωB97M-V in C-PCM": -130.5}, {"member": "H₃O⁺ (hydrolysis)", "ωB97M-V": -105.6, "PBE0-D3(BJ)": -83.6, "r²SCAN-D4": -99.3, "LC-ωPBE-D3(BJ)": -101.0, "ωB97M-V in C-PCM": -151.5}, {"member": "HF", "ωB97M-V": -91.7, "PBE0-D3(BJ)": -63.6, "r²SCAN-D4": -83.6, "LC-ωPBE-D3(BJ)": -85.2, "ωB97M-V in C-PCM": -118.6}, {"member": "F⁻", "ωB97M-V": -54.7, "PBE0-D3(BJ)": -29.2, "r²SCAN-D4": -52.0, "LC-ωPBE-D3(BJ)": -43.0, "ωB97M-V in C-PCM": -101.7}, {"member": "HF₂⁻", "ωB97M-V": -62.6, "PBE0-D3(BJ)": -40.1, "r²SCAN-D4": -63.6, "LC-ωPBE-D3(BJ)": -55.1, "ωB97M-V in C-PCM": -103.9}, {"member": "HF with H₃O⁺", "ωB97M-V": -181.0, "PBE0-D3(BJ)": -139.9, "r²SCAN-D4": -160.5, "LC-ωPBE-D3(BJ)": -169.6, "ωB97M-V in C-PCM": -206.0}, {"member": "H₃PO₄", "ωB97M-V": -129.6, "PBE0-D3(BJ)": -113.6, "r²SCAN-D4": -126.0, "LC-ωPBE-D3(BJ)": -130.8, "ωB97M-V in C-PCM": -153.2}, {"member": "HCl", "ωB97M-V": -103.2, "PBE0-D3(BJ)": -76.3, "r²SCAN-D4": -88.7, "LC-ωPBE-D3(BJ)": -97.5, "ωB97M-V in C-PCM": -152.3}, {"member": "H₂O₂, keeping its O–O bond", "ωB97M-V": -76.5, "PBE0-D3(BJ)": -55.8, "r²SCAN-D4": -82.1, "LC-ωPBE-D3(BJ)": -70.4, "ωB97M-V in C-PCM": -112.6}], "agreement": {"margin": 4.0, "all methods": {"on_each_member's_sign": {"agree": 10, "disagree": 0}, "on_each_pair's_order": {"agree": 36, "disagree": 2, "too_close_to_tell": 7}}, "PBE0-D3(BJ) against ωB97M-V": {"on_each_member's_sign": {"agree": 10, "disagree": 0}, "on_each_pair's_order": {"agree": 42, "disagree": 0, "too_close_to_tell": 3}, "mean_difference": 25.8, "mean_absolute_difference_as_percent_of_the_mean_size": 27.1, "mean_absolute_difference_in_changes_between_members_as_percent_of_their_mean_size": 17.1}, "r²SCAN-D4 against ωB97M-V": {"on_each_member's_sign": {"agree": 10, "disagree": 0}, "on_each_pair's_order": {"agree": 41, "disagree": 0, "too_close_to_tell": 4}, "mean_difference": 6.51, "mean_absolute_difference_as_percent_of_the_mean_size": 8.2, "mean_absolute_difference_in_changes_between_members_as_percent_of_their_mean_size": 20.4}, "LC-ωPBE-D3(BJ) against ωB97M-V": {"on_each_member's_sign": {"agree": 10, "disagree": 0}, "on_each_pair's_order": {"agree": 42, "disagree": 0, "too_close_to_tell": 3}, "mean_difference": 6.95, "mean_absolute_difference_as_percent_of_the_mean_size": 7.6, "mean_absolute_difference_in_changes_between_members_as_percent_of_their_mean_size": 10.5}, "ωB97M-V in C-PCM against ωB97M-V": {"on_each_member's_sign": {"agree": 10, "disagree": 0}, "on_each_pair's_order": {"agree": 38, "disagree": 1, "too_close_to_tell": 6}, "mean_difference": -38.7, "mean_absolute_difference_as_percent_of_the_mean_size": 40.8, "mean_absolute_difference_in_changes_between_members_as_percent_of_their_mean_size": 30.4}}}, {"quantity": "the free energy of the whole reaction with the neutral reagent, between separate molecules with no explicit water at 25 °C, in kJ/mol", "methods_and_checks": ["Each cluster is a free molecule, whose name gives the bond that breaks after a dash, or as atoms 1 and 2 of its SMILES, and one step's rate isn't a film's etch rate. The functionals' values are def2-TZVPD single points by PySCF 2.15.1, in SMD water unless another continuum is named, on B3LYP-D4's structures, which a learned potential proposed, and with B3LYP-D4's vibrations. Any CCSD(T) is Psi4 1.11's DLPNO, with MP2's correction to the basis limit and ωB97M-V's solvation. The separate reactants are the cluster alone, and the etchant with its waters, each at 1 mol/L but for water, which is pure.", "Against eight measured equilibria, ωB97M-V's net reactions are 28 kJ/mol (109%) too favourable for the four in which HF replaces a borate's OH, and 6 (47%) off on average for the rest.", {"for": ["HF"], "about": "Against the NBS tables (Wagman et al., J. Phys. Chem. Ref. Data 11, Suppl. 2, 1982), ωB97M-V in SMD hydrates a lone HF 14 kJ/mol (43%) too weakly, and a water 4 kJ/mol (16%) too strongly, which by itself makes the side with HF too high."}], "members": [{"member": "water", "ωB97M-V": 10.3, "PBE0-D3(BJ)": 15.0, "r²SCAN-D4": 15.1, "LC-ωPBE-D3(BJ)": 10.7, "CCSD(T)": 18.9, "ωB97M-V in C-PCM": 16.4}, {"member": "HF", "ωB97M-V": -44.1, "PBE0-D3(BJ)": -38.6, "r²SCAN-D4": -41.5, "LC-ωPBE-D3(BJ)": -46.3, "CCSD(T)": -34.5, "ωB97M-V in C-PCM": -32.1}, {"member": "H₃PO₄", "ωB97M-V": -14.9, "PBE0-D3(BJ)": -12.0, "r²SCAN-D4": -9.3, "LC-ωPBE-D3(BJ)": -17.8, "CCSD(T)": -8.5, "ωB97M-V in C-PCM": 4.9}, {"member": "HCl", "ωB97M-V": -31.3, "PBE0-D3(BJ)": -30.9, "r²SCAN-D4": -28.4, "LC-ωPBE-D3(BJ)": -29.5, "CCSD(T)": -22.9, "ωB97M-V in C-PCM": -24.8}, {"member": "H₂O₂, keeping its O–O bond", "ωB97M-V": 8.5, "PBE0-D3(BJ)": 16.3, "r²SCAN-D4": 8.4, "LC-ωPBE-D3(BJ)": 13.3, "CCSD(T)": 11.9, "ωB97M-V in C-PCM": 12.5}], "agreement": {"margin": 4.0, "all methods": {"on_each_member's_sign": {"agree": 4, "disagree": 1}, "on_each_pair's_order": {"agree": 9, "disagree": 0, "too_close_to_tell": 1}}, "PBE0-D3(BJ) against ωB97M-V": {"on_each_member's_sign": {"agree": 5, "disagree": 0}, "on_each_pair's_order": {"agree": 9, "disagree": 0, "too_close_to_tell": 1}, "mean_difference": 4.26, "mean_absolute_difference_as_percent_of_the_mean_size": 19.5, "mean_absolute_difference_in_changes_between_members_as_percent_of_their_mean_size": 11.7}, "r²SCAN-D4 against ωB97M-V": {"on_each_member's_sign": {"agree": 5, "disagree": 0}, "on_each_pair's_order": {"agree": 9, "disagree": 0, "too_close_to_tell": 1}, "mean_difference": 3.16, "mean_absolute_difference_as_percent_of_the_mean_size": 14.7, "mean_absolute_difference_in_changes_between_members_as_percent_of_their_mean_size": 9.2}, "LC-ωPBE-D3(BJ) against ωB97M-V": {"on_each_member's_sign": {"agree": 5, "disagree": 0}, "on_each_pair's_order": {"agree": 9, "disagree": 0, "too_close_to_tell": 1}, "mean_difference": 0.38, "mean_absolute_difference_as_percent_of_the_mean_size": 11.1, "mean_absolute_difference_in_changes_between_members_as_percent_of_their_mean_size": 13.1}, "CCSD(T) against ωB97M-V": {"on_each_member's_sign": {"agree": 5, "disagree": 0}, "on_each_pair's_order": {"agree": 9, "disagree": 0, "too_close_to_tell": 1}, "mean_difference": 7.28, "mean_absolute_difference_as_percent_of_the_mean_size": 33.4, "mean_absolute_difference_in_changes_between_members_as_percent_of_their_mean_size": 9.8}, "ωB97M-V in C-PCM against ωB97M-V": {"on_each_member's_sign": {"agree": 4, "disagree": 1}, "on_each_pair's_order": {"agree": 9, "disagree": 0, "too_close_to_tell": 1}, "mean_difference": 9.68, "mean_absolute_difference_as_percent_of_the_mean_size": 44.4, "mean_absolute_difference_in_changes_between_members_as_percent_of_their_mean_size": 25.2}}}]}